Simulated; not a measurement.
{"material": "amorphous Al₈₈Si₁₂ oxynitride with 16% N", "nominal_atomic_percent": {"Al": 36.0, "N": 9.45, "O": 49.64, "Si": 4.91}, "how_its_cells_were_made": "The learned potential PET-MAD-S 1.6 cooled 6 melts of about 100 atoms (starting temperature 3500 to 4000 K) at 78 to 88 K/ps, with its pressure corrected to DFT's, to 45% of their starting temperature, and then to 300 K in a few ps. VASP, in r²SCAN+rVV10 without spin, then relaxed each glass's atoms and volume at 0 K. Springs kept the hot anions from pairing. So fast a quench leaves more disorder than a real glass has, and the composition may really crystallise or unmix.", "cell": "Number 4 of 6. One cell's values scatter about the glass's.", "atoms_in_the_cell": {"Al": 38, "N": 10, "O": 52, "Si": 5}, "structure": {"method": "A learned potential's quench, last relaxed in r²SCAN+rVV10 by our DFT code.", "cubic_cell_side_angstrom": 10.349, "positions_angstrom": {"Al": [[8.06, 5.74, 7.96], [3.09, 5.71, 3.89], [8.41, 5.08, 4.81], [0.81, 6.69, 5.73], [5.99, 0.1, 3.28], [10.34, 3.52, 4.89], [3.63, 6.51, 10.04], [9.12, 0.13, 3.47], [0.87, 9.89, 5.8], [2.32, 4.16, 9.57], [4.38, 7.98, 1.77], [4.52, 8.14, 4.86], [2.53, 9.5, 9.96], [5.04, 2.4, 1.31], [0.25, 4.85, 7.41], [7.64, 7.97, 4.3], [4.59, 9.03, 7.78], [4.45, 3.32, 8.54], [5.87, 5.26, 2.17], [7.11, 3.85, 9.99], [8.03, 1.36, 0.86], [7.16, 3.44, 6.76], [1.22, 5.7, 1.58], [3.95, 2.87, 5.7], [5.5, 9.96, 0.08], [9.91, 3.07, 1.8], [3.4, 0.19, 5.36], [7.38, 2.56, 3.74], [0.06, 7.94, 8.18], [9.7, 2.9, 9.03], [2.44, 3.11, 3.49], [1.58, 2.09, 7.44], [10.23, 8.72, 1.01], [8.79, 6.32, 2.05], [9.22, 1.66, 6.34], [7.3, 7.15, 10.35], [5.68, 5.43, 5.16], [1.58, 8.35, 3.28]], "N": [[10.13, 5.2, 5.62], [0.73, 9.06, 9.52], [6.27, 9.59, 7.18], [10.0, 1.25, 8.18], [3.81, 5.06, 8.69], [0.97, 3.62, 8.52], [3.58, 2.72, 10.08], [8.49, 3.1, 5.18], [8.68, 1.7, 2.56], [8.64, 2.94, 0.16]], "O": [[2.01, 0.45, 6.79], [5.9, 1.86, 2.8], [6.29, 8.5, 10.07], [9.07, 10.33, 0.24], [8.29, 8.32, 5.86], [9.78, 6.32, 8.14], [4.78, 1.2, 6.32], [0.51, 2.49, 6.13], [4.12, 10.01, 9.21], [0.0, 9.44, 2.67], [8.98, 7.52, 0.68], [1.0, 7.45, 1.82], [7.27, 5.36, 6.25], [3.19, 8.14, 0.48], [7.61, 9.41, 3.26], [5.14, 9.6, 1.8], [8.73, 3.98, 7.83], [1.96, 9.62, 4.45], [1.99, 5.7, 0.02], [8.71, 6.65, 3.79], [2.88, 4.2, 4.89], [3.72, 8.89, 6.27], [1.83, 6.06, 7.1], [6.07, 7.27, 4.64], [7.46, 1.63, 7.04], [9.92, 4.98, 1.8], [5.55, 3.69, 5.8], [3.35, 2.31, 2.14], [6.26, 1.2, 0.33], [9.69, 0.29, 5.21], [7.23, 7.27, 8.07], [7.18, 4.47, 3.5], [8.94, 9.1, 8.2], [3.24, 2.83, 7.32], [3.8, 7.48, 8.38], [1.07, 2.83, 0.78], [7.49, 5.52, 9.64], [1.64, 6.84, 4.28], [3.6, 7.65, 3.32], [0.58, 8.28, 6.52], [4.81, 5.28, 3.59], [4.72, 6.34, 1.1], [7.09, 6.43, 1.68], [2.35, 4.84, 2.55], [4.76, 9.8, 4.32], [3.08, 1.79, 4.6], [6.9, 0.89, 4.76], [6.21, 3.41, 8.47], [2.17, 0.43, 0.7], [4.23, 6.27, 5.99], [5.94, 3.89, 1.0], [0.64, 3.0, 3.36]], "Si": [[9.79, 10.24, 9.12], [3.44, 6.14, 7.44], [2.47, 2.0, 0.79], [7.6, 8.6, 7.27], [6.31, 0.69, 6.28]]}}, "density": {"method": "The volume that VASP's r²SCAN+rVV10 gave after the learned potential's quench.", "known_error": "It was 4% from the measured density (root mean square) in 45 oxide glasses and dense films.", "g_per_cm3": 3.2}, "thermal_conductivity": {"method": "Calculated by the harmonic theory of Allen and Feldman, in r²SCAN+rVV10 without spin, by our plane-wave PAW DFT code. That relaxed the cell's atoms again at its volume, to 0.003 eV/Å, and found its force constants by perturbation theory, at 500 eV and Γ. They were interpolated to 4×4×4 wavevectors, with the long-ranged forces of the Born charges. A mode's diffusivity sums its couplings to the others by the heat flux, and we gave that sum's delta function a Gaussian's standard deviation of 1.5 meV, which is four spacings of the lower half of the modes. The modes have Bose–Einstein statistics, and the structure is frozen at every temperature. Anharmonicity, the long free paths of sound waves, any electrons' heat and a film's interfaces are left out.", "known_error": "It usually reads low, and it failed its check on films. For about 55 bulk oxide glasses at room temperature, it gave a median 0.8 of the measured value, and 0.65 to 1.1 for eight in ten. About a quarter of those were measured as diffusivities, which we multiplied by our own heat capacities. For 19 oxide and nitride films the median was 0.8 too, but that range was 0.5 to 1.6, and it predicted the changes between one laboratory's films no better than assuming none. In–Zn and In–Ga–Zn oxides read 0.45 to 0.75, and no oxide of Hf or Zr could be checked. Other temperatures are nearly unchecked, and the cold values can be much lower still, as Si₃N₄'s was at 100 K.", "cautions": ["Some of these results are doubtful; see the notes after them."], "at_300_k_w_per_m_k": 1.53, "along_x_y_and_z_at_300_k_w_per_m_k": [1.45, 1.62, 1.52], "by_temperature_w_per_m_k": {"100 K": 0.561, "150 K": 0.91, "200 K": 1.18, "250 K": 1.38, "300 K": 1.53, "400 K": 1.72, "500 K": 1.82, "600 K": 1.89}, "notes_on_the_results": {"cautions": ["In this cell, some interpolated modes away from Γ are imaginary, and are left out.", "In this cell, halving or doubling the Gaussian changes the value at 100 K by 10%."]}}, "dielectric_response": {"method": "Perturbation theory in r²SCAN+rVV10 by our DFT code, on a shifted 2×2×2 mesh, with the ions' part from the harmonic modes at Γ. One soft mode can dominate that part in a cell.", "known_error": "These weren't themselves checked against measurements. In 356 oxide cells both constants were a median 2% above those of a method in VASP, whose static constant erred by about 25% against measured oxides. That one was 1.6 to 1.8 times too high for five of nine films with much La or Zr, and only 0.4 to 0.6 of the four highest measured constants, those of Nb₂O₅, SrTa₂O₆, LaLuO₃ and a bismuth borate.", "electronic_dielectric_constant": 3.07, "static_dielectric_constant": 10.7, "mean_born_charges_e": {"Al": 2.78, "N": -2.18, "O": -1.91, "Si": 3.1}}, "run_times": ["r²SCAN+rVV10 relaxation, perturbation theory with a field and Allen–Feldman sums in our DFT code (105 atoms): 421 s on 16 vCPUs (AMD EPYC)."]}